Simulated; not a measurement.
{"formula": "ZrW2O8", "space_group": "Pmn2_1", "property": "piezoelectric response", "method": {"name": "r²SCAN, from the Berry phases and stresses of strained cells, the Born charges and the vibrations at Γ, at 0 K", "program": "dft", "known_error": "In our tests of r²SCAN on three crystals like wurtzite, d₃₃ was 2 to 20% from the measured one, and a soft crystal's coefficients, or those whose electrons' and atoms' parts largely cancel, can be much further off."}, "notes": ["The coefficients are the independent ones of one domain, in Voigt's notation, with x along a and y in the plane of a and b. e is for a held strain, and d for a free crystal. Both change sign in the inverted crystal.", "The values leave out spin–orbit coupling.", "The remaining notes are on the crystal's structure and ground state.", "In a wide-gap oxide of Ti, V, Nb, Ta, Mo or W, the gap in r²SCAN is typically 0 to 15% below the measured edge of absorption, by our tests."], "caution": "Some of these results are doubtful; see the notes after them.", "structure": {"cell": {"a": 5.931, "b": 7.301, "c": 9.2}, "sites": [["Zr", "2a", 0, 0.2382, 0], ["W", "2a", 0, 0.0837, 0.4043], ["W", "2a", 0, 0.5363, 0.67], ["O", "2a", 0, 0.1288, 0.2139], ["O", "2a", 0, 0.2867, 0.5027], ["O", "2a", 0, 0.3404, 0.7933], ["O", "2a", 0, 0.7151, 0.7906], ["O", "4b", 0.2433, 0.4191, 0.0697], ["O", "4b", 0.2427, 0.9506, 0.4508]], "relaxed_in": "r²SCAN", "starting_structure": "a guess, made by putting other elements into another crystal's structure, and relaxing or resizing it with learned potentials"}, "values": {"largest_longitudinal_e_C_per_m2": 0.6, "largest_longitudinal_d_pC_per_N": 14.1, "largest_shear_d_pC_per_N": 31.4, "size_of_hydrostatic_d_pC_per_N": 4.0, "largest_longitudinal_g_mV_m_per_N": 136, "largest_thickness_coupling_k2_percent": 3.5, "largest_shear_thickness_coupling_k2_percent": null, "largest_clamped_film_e31f_C_per_m2": 0.62, "largest_harvesting_figure_GPa": null, "e_C_per_m2": {"e15": 0.4, "e24": 0.12, "e31": 0.45, "e32": 0.15, "e33": 0.43}, "d_pC_per_N": {"d15": 31.4, "d24": 2.7, "d31": 3.8, "d32": -2.6, "d33": 2.8}, "elastic_constants_GPa": {"C11": 127, "C12": 64.8, "C13": 49.3, "C22": 94.2, "C23": 53.8, "C33": 138, "C44": 42.9, "C55": 12.8, "C66": 31.6}}, "ground_state": {"method": "r²SCAN", "program": "dft", "energy_above_hull_meV_per_atom": 46, "magnetic_order": "none"}, "notes_on_the_results": {"notes": ["The longitudinal e is largest in size along (x, y, z) = (0.70, 0.00, 0.71), at +0.60 C/m². Of that, +0.24 comes from the electrons with the atoms held, and +0.36 from the atoms' shifts, to which the vibration at 76 cm⁻¹ (62% W and 34% O, by kinetic energy) gives +0.27.", "A plate's most nearly longitudinal thickness vibration has a coupling k² of up to 3.5%, with the plate's normal along (x, y, z) = (0.72, 0.00, 0.69). Along it, the static permittivity with the cell held is 10.7, and the stiffness against stretching is 104 GPa. A shear thickness vibration's k² is too unsure to count as a result, since a small error in the forces would change it by more than a quarter.", "In a film that its substrate holds in the plane, the transverse coefficient e₃₁,f, which is the charge on its faces for a stretch in the plane, is up to 0.62 C/m² in size, with the film's normal along (x, y, z) = (0.94, 0.00, 0.34). With that normal, e₃₁,f is −0.62 C/m² for a stretch along (x, y, z) = (−0.34, 0.00, 0.94), against −0.21 for one across that. Of the −0.62, −0.18 comes from the electrons with the atoms held, and −0.44 from the atoms' shifts, to which the vibration at 77 cm⁻¹ (78% O and 21% W, by kinetic energy) gives −0.31. Its square over the permittivity is too unsure to count as a result, since a small error in the forces would change that by more than a quarter.", "In size, the largest longitudinal d is 14.1 pC/N, along (x, y, z) = (0.80, 0.00, 0.60). The largest voltage coefficient g of a plate with electrodes on its faces, which is d over the free crystal's permittivity, both along its normal, is 136 mV m/N, along (x, y, z) = (0.79, 0.00, 0.62). The largest shear coefficient of any cut is 31.4 pC/N in size, with the field along a, and the shear in a plane that contains the field. The hydrostatic coefficient, which is the polarisation that an equal pressure on all sides gives, is 4.0 pC/N in size. For a field along the polar axis, in whichever sense gives the larger result, the least of the three principal strain coefficients is −2.6 pC/N.", "Those oversensitive figures came out as follows: the shear k² 11.6% and e₃₁,f²/ε 3.8 GPa."]}, "run_times": {"this_property": ["r²SCAN DFPT Γ-point phonons, permittivity and Born charges with their ground state (22 atoms, 24 k-points, further k-points of its own for the field's response): 2.2 min on 16 vCPUs (Intel Xeon).", "r²SCAN single point with Berry-phase polarisation, 7 runs (22 atoms, 60 k-points): 32 to 47 s each on 4 vCPUs (Intel Xeon), summing to 4.8 min.", "Together these used 54 vCPU-minutes."]}}